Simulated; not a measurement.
{"formula": "TiNi6Al5", "space_group": "Immm", "property": "relaxed structure and formation energy", "method": {"name": "r²SCAN", "program": "dft", "known_error": "On alloys and other crystals with few anions or none in our tests, it missed measured formation enthalpies by 0.05 eV per atom and volumes by 1.5% on average. Its competing phases and elements may have used any of our builds. Put on one zero, their energies agreed within 0.13 meV per atom in nine of ten, but about one magnetic run in fifty ended in another state."}, "notes": ["A learned potential took the relaxation's first steps, and DFT finished it. No distortion of lower symmetry was looked for, except any that an order of spins or orbitals brings, so the crystal may be unstable against one.", "The hull is built from a list of measured and predicted phases of these elements, in the same method. Most of those were relaxed by a learned potential and then loosely by DFT, which in a few left the potential's cell as it was.", "In our tests the cohesive energies of 22 transition metals missed by 0.4 eV per atom on average, and a compound carries its elements' errors in proportion.", "The states at the Fermi level are averaged over about 0.1 eV.", "A label such as Ni1 counts that element's sites, in the structure's order.", "The formation energy is relative to ω-Ti (lower in r²SCAN than its usual form), ferromagnetic fcc Ni and fcc Al.", "Our list of phases has no other structure of this formula, so none was compared."], "values": {"formation_energy_eV_per_atom": -0.638, "energy_above_hull_meV_per_atom": 24, "cohesive_energy_eV_per_atom": 4.85, "band_gap_eV": 0.0, "states_at_fermi_level_per_eV_per_atom": 0.48, "unenhanced_sommerfeld_coefficient_mJ_per_K2_per_mol_of_atoms": 1.13, "density_g_per_cm3": 6.16, "volume_Å3_per_atom": 12.03, "magnetic_order": "none", "dimensions_of_bonding": 3, "is_polar": false, "nearest_neighbours_Å": {"Ni–Al": 2.49, "Ti–Ni": 2.49}, "neighbours": {"Ti": "8 Ni at 2.49 Å and 6 Al (4 at 2.89 and 2 at 2.90 Å)", "Ni1": "2 Ti at 2.49 Å, 6 Al (4 at 2.50 and 2 at 2.51 Å) and 6 Ni (5 at 2.88 and 1 at 2.92 Å)", "Ni2": "7 Al (1 at 2.49, 5 at 2.50 and 1 at 2.51 Å), 1 Ti at 2.49 Å and 6 Ni (2 at 2.88, 3 at 2.89 and 1 at 2.90 Å)", "Al1": "8 Ni (4 at 2.49 and 4 at 2.50 Å), 4 Al at 2.88 Å and 2 Ti at 2.90 Å", "Al2": "8 Ni (4 at 2.50 and 4 at 2.51 Å) and 6 Al (2 at 2.87, 2 at 2.88 and 2 at 2.90 Å)", "Al3": "8 Ni at 2.50 Å, 4 Al (2 at 2.87 and 2 at 2.90 Å) and 2 Ti at 2.89 Å"}, "lowest_mixture_of_other_formulas": [{"formula": "NiAl", "space_group": "Pm-3m", "share_of_atoms": 0.667, "formation_energy_eV_per_atom": -0.676, "structure_is_from": "the Materials Project"}, {"formula": "Ni2TiAl", "space_group": "Fm-3m", "share_of_atoms": 0.333, "formation_energy_eV_per_atom": -0.636, "structure_is_from": "the Materials Project"}], "energy_above_that_mixture_meV_per_atom": 24}, "structure": {"cell": {"a": 4.073, "b": 5.791, "c": 12.236}, "sites": [["Ti", "2a", 0, 0, 0], ["Ni", "4h", 0, 0.2517, 0.5], ["Ni", "8l", 0, 0.2504, 0.1659], ["Al", "2d", 0.5, 0, 0.5], ["Al", "4i", 0, 0, 0.3331], ["Al", "4j", 0.5, 0, 0.1675]], "relaxed_in": "r²SCAN", "before_relaxation": {"source": "a calculated one from the Alexandria database", "space_group": "Immm", "cell": {"a": 4.097, "b": 5.881, "c": 12.313}, "sites": [["Ti", "2a", 0, 0, 0], ["Ni", "4h", 0, 0.25, 0.5], ["Ni", "8l", 0, 0.2505, 0.1661], ["Al", "2d", 0.5, 0, 0.5], ["Al", "4i", 0, 0, 0.333], ["Al", "4j", 0.5, 0, 0.1666]]}}, "notes_on_the_results": {"notes": ["The relaxed crystal is itself among the listed phases, one from Alexandria.", "No lower state came from starting with parallel spins."]}, "run_times": {"relaxation_and_ground_state": ["The learned potential PET-OMat, first guess at the structure, which DFT may not use (12 atoms): 9 s on 4 vCPUs (Intel Xeon).", "r²SCAN single point, 5 runs (12 atoms): from 9 s (240 k-points, light settings) to 23 s (576 k-points) on 4 vCPUs (AMD EPYC), summing to 81 s.", "r²SCAN relaxation (12 atoms, 243 k-points, 5 steps): 10 s on 16 vCPUs (AMD EPYC).", "r²SCAN single point with band energies (12 atoms, 320 k-points, bands at 249 k-points): 13 s on 16 vCPUs (AMD EPYC).", "Together these used 12 vCPU-minutes."]}}